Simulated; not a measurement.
{"formula": "Si2C3H6Cl4", "space_group": "P-1", "property": "relaxed structure and formation energy", "method": {"name": "r²SCAN+rVV10", "program": "dft", "known_error": "On molecular and organic crystals with hydrogen in our tests, none with a Hubbard U, it put 14 formation energies 0.1 eV per atom below their measured enthalpies, and made volumes 5% too small, on average. Its competing phases and elements may have used any of our builds. Put on one zero, their energies agreed within 0.13 meV per atom in nine of ten, but about one magnetic run in fifty ended in another state."}, "notes": ["The hull is built from a list of measured and predicted phases of these elements, in the same method. Most of those were relaxed by a learned potential and then loosely by DFT, which in a few left the potential's cell as it was.", "The formation energy leaves out zero-point energy, which matters with so much hydrogen.", "The cohesive energy is relative to free atoms, and not to free molecules.", "A label such as Si1 counts that element's sites, in the structure's order.", "Our list of phases has no other structure of this formula, so none was compared.", "In a crystal of molecules, the gap in r²SCAN+rVV10 was typically 35 to 45% narrower than by G₀W₀ in our tests."], "structure": {"cell": {"a": 6.633, "b": 8.795, "c": 9.048, "alpha": 82.83, "beta": 67.77, "gamma": 70.48}, "sites": [["Si", "2i", 0.0865, 0.4718, 0.1546], ["Si", "2i", 0.1819, 0.154, 0.7578], ["C", "2i", -0.0104, 0.1115, 0.6773], ["C", "2i", 0.0504, 0.321, 0.9073], ["C", "2i", 0.2212, 0.3282, 0.984], ["H", "2i", 0.062, 0.7915, 0.4014], ["H", "2i", 0.0944, 0.7112, 0.0003], ["H", "2i", 0.1643, 0.9012, 0.2262], ["H", "2i", 0.0781, -0.0009, 0.6093], ["H", "2i", 0.2943, 0.2091, 0.0288], ["H", "2i", 0.3655, 0.3616, 0.8947], ["Cl", "2i", 0.1558, 0.6147, 0.6724], ["Cl", "2i", 0.3279, 0.4713, 0.2442], ["Cl", "2i", 0.3219, 0.9474, 0.8695], ["Cl", "2i", 0.4551, 0.2, 0.576]], "relaxed_in": "r²SCAN+rVV10", "before_relaxation": {"source": "a measured one from the Crystallography Open Database", "space_group": "P-1", "cell": {"a": 6.799, "b": 8.68, "c": 9.114, "alpha": 82.26, "beta": 69.37, "gamma": 71.43}, "sites": [["Si", "2i", 0.0785, 0.4728, 0.1579], ["Si", "2i", 0.197, 0.1548, 0.7593], ["C", "2i", 0.0215, 0.11, 0.6667], ["C", "2i", 0.0592, 0.32, 0.905], ["C", "2i", 0.2169, 0.3342, 0.9897], ["H", "2i", 0.0389, 0.7944, 0.388], ["H", "2i", 0.0577, 0.7158, 0.0133], ["H", "2i", 0.0956, 0.9229, 0.2542], ["H", "2i", 0.1076, 0.0241, 0.5938], ["H", "2i", 0.2834, 0.2269, 0.0268], ["H", "2i", 0.334, 0.3727, 0.9143], ["Cl", "2i", 0.1496, 0.6231, 0.679], ["Cl", "2i", 0.3056, 0.4783, 0.254], ["Cl", "2i", 0.3207, 0.9472, 0.8769], ["Cl", "2i", 0.4645, 0.2057, 0.595]]}}, "values": {"formation_energy_eV_per_atom": -0.653, "energy_above_hull_meV_per_atom": 28, "cohesive_energy_eV_per_atom": 4.12, "band_gap_eV": 5.75, "gap_is_direct": false, "least_direct_gap_eV": 5.8, "density_g_per_cm3": 1.73, "volume_Å3_per_atom": 15.35, "magnetic_order": "none", "dimensions_of_bonding": 0, "is_polar": false, "nearest_neighbours_Å": {"C–H": 1.09, "Si–C": 1.84, "Si–Cl": 2.05}, "neighbours": {"Si1 and Si2": "2 C at 1.84 to 1.87 Å and 2 Cl at 2.05 to 2.08 Å [SiC₂Cl₂ tetrahedron, angles 106 to 117°]", "C1": "3 H at 1.09 Å and 1 Si at 1.84 Å", "C2": "1 H at 1.10 Å, 1 C at 1.56 Å and 2 Si at 1.87 Å", "C3": "2 H at 1.09 and 1.10 Å (106° apart), 1 C at 1.56 Å and 1 Si at 1.86 Å (C–C–Si 113°)", "H1, H2, H3, H4, H5 and H6": "1 C at 1.09 to 1.10 Å", "Cl1, Cl2, Cl3 and Cl4": "1 Si at 2.05 to 2.08 Å"}, "shortest_distances_of_other_pairs_Å": {"Si–Si": 3.21}, "lowest_mixture_of_other_formulas": [{"formula": "SiCH2Cl2", "space_group": "P-1", "share_of_atoms": 0.8, "formation_energy_eV_per_atom": -0.797}, {"formula": "CH4", "space_group": "I-43m", "share_of_atoms": 0.167, "formation_energy_eV_per_atom": -0.258, "structure_is_from": "the Materials Project"}, {"formula": "C", "share_of_atoms": 0.033}], "energy_above_that_mixture_meV_per_atom": 28}, "measured": ["Measured at an unlisted temperature: a = 6.799 Å, b = 8.680 Å, c = 9.114 Å, α = 82.26°, β = 69.37° and γ = 71.43° (Hong et al., Organometallics, 2010; COD 4065628). The relaxed volume is 3.5% smaller. In the measured cell, the relaxed fractional coordinates put every atom but H within 0.23 Å of its measured place, and every H within 0.44 Å. A measured place of H is often rough, above all where it was found with X-rays, which hardly see H and put it too near the atom that it is bonded to.", "Measured: volume 15.90 Å³/atom (293 K, diffraction)."], "notes_on_the_results": {"notes": ["DFT reaches this structure both by itself and after a learned potential has taken the relaxation's first steps. No distortion of lower symmetry was looked for, except any that an order of spins or orbitals brings, so the crystal may be unstable against one.", "Through its 2 C and 2 Cl, each Si shares a corner with 1 Si (Si–C–Si 118°).", "The strongest bonds, judged by their lengths, form separate Si₄C₆H₁₂Cl₈ groups, and the shortest contact between those is H–H at 2.55 Å. Between atoms other than H it is Cl–Cl at 3.45 Å.", "The formation energy is relative to diamond Si, graphite, H₂ molecules and Cl₂ molecules.", "No moments survive from a start with parallel spins.", "The band gap is indirect, from the zone-boundary point k = (0, 0, 0.5) to a point near k = (0.13, 0, 0.19). The least direct gap lies at a point near k = (0.11, 0.05, 0.23). Here k is in the reciprocal axes of the conventional cell."]}, "run_times": {"relaxation_and_ground_state": ["The learned potential PET-MAD, first guess at the structure, which DFT may not use (30 atoms): 23 s on 4 vCPUs (AMD EPYC).", "r²SCAN+rVV10 single point, 2 runs (30 atoms, 24 k-points, spin-polarised): 8 to 10 s each on 16 vCPUs (AMD EPYC).", "r²SCAN+rVV10 relaxation, 5 runs (30 atoms): from 9 s (24 k-points, 2 steps) to 27 s (24 k-points, 13 steps) on 16 vCPUs (AMD EPYC), summing to 88 s.", "r²SCAN+rVV10 single point with band energies, 4 runs (30 atoms, 24 k-points): from 10 s (bands at 31 k-points) to 18 s (bands at 90 k-points) on 16 vCPUs (AMD EPYC), summing to 50 s.", "Together these used 43 vCPU-minutes."]}}